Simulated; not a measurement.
{"formula": "YCd4O(BO3)3", "space_group": "Cm", "property": "each d shell's own U and V, and the gap and moments with them", "method": {"name": "linear response for U and V, starting from the crystal as relaxed in r²SCAN", "program": "dft", "settings": {"element": "Y"}, "run_in": "PBEsol+U+V", "as_run": ["The DFT code calculated U and V by linear response in PBEsol, without spin and with no atom moved, and repeated that until they were self-consistent."], "by_quantity": ["band gap: PBEsol with its own U and V"], "in_general": "U, the repulsion within a d shell, and V, that with the ligands' p shells, come from their occupations' response to shifted levels, self-consistently in PBEsol, on the ground state's structure and magnetic order. A U belongs to its functional and orbitals, here the 2+ ions'. Gaps missed measured ones by 0.7 eV on average. A 3d oxide's valence top can be falsely O p, as in LiCoO₂. The DFT code calculates the states, their responses and each U and V. Our own scripts take means, gaps and orbitals' shares from its outputs, and the middle of any V that it gives only as a range.", "caveats": ["U and V are calculated, but the orbitals on which they act were chosen here partly for giving gaps nearer to some measured ones, perhaps including this crystal's."]}, "notes": ["The DFT code calculated U and V by linear response in PBEsol, without spin and with no atom moved, and repeated that until they were self-consistent."], "values": {"mean_U_by_linear_response_in_eV": 2.92, "mean_V_to_the_ligands_by_linear_response_in_eV": 0.86, "band_gap_by_PBEsol+U+V_in_eV": 2.01, "largest_moment_of_an_atom_by_PBEsol+U+V_in_μB": 0, "d_share_of_the_valence-band_top_by_PBEsol+U+V_in_%": 1}, "structure": {"cell": {"a": 7.924, "b": 15.726, "c": 3.491, "beta": 99.99}, "sites": [["Y", "2a", 0.0006, 0, -0.0041], ["Cd", "4b", 0.1401, 0.3882, 0.3351], ["Cd", "4b", 0.2615, 0.184, 0.6337], ["B", "2a", 0.3693, 0, 0.7062], ["B", "4b", 0.4513, 0.3039, 0.0868], ["O", "2a", 0.195, 0, 0.5832], ["O", "2a", 0.8236, 0, 0.4231], ["O", "4b", 0.0879, 0.1417, 0.0681], ["O", "4b", 0.2901, 0.324, 0.8919], ["O", "4b", 0.4556, 0.0763, 0.7671], ["O", "4b", 0.476, 0.2323, 0.3129]], "relaxed_in": "r²SCAN", "starting_structure": "a measured one from the Crystallography Open Database"}, "notes_on_the_results": {"notes": ["U: Y 2.92 eV. V: Y–O 1.01 eV at 2.22 Å and 0.74 eV at 2.33 Å, with 0.84 eV at lengths between. The Y–O bonds of 2.23 to 2.34 Å take the V of those of 2.22 to 2.28 Å, here and in the mean, since they join the same two atoms of the cell.", "Raising the d levels of one Y atom drives electrons out of its shell at 0.173 per eV with the potential held, and at 0.120 once the other electrons have responded. U is roughly the difference of those two rates' reciprocals.", "Occupations of the natural d orbitals, out of 1: Y, 1.20 electrons, 0.19, 0.16, 0.08 × 3 of each spin.", "Band gap: U and V give 2.01 eV, the same U alone gives 2.00 eV, and plain PBEsol gives 2.02 eV.", "Within 0.3 eV of the k-mesh's band edges, the valence band is 91% O p, and the conduction band 6% O p and 93% other orbitals. Here d is counted on the 2+ ions' orbitals, and the other orbitals are all the rest, such as s bands and the other cations' empty shells."]}, "run_times": {"this_calculation": ["PBEsol+U+V self-consistent Hubbard parameters by DFPT with ground states and bands (18 atoms, 10 k-points, 10-point q-mesh): 6.2 min on 16 vCPUs (AMD EPYC)."]}}